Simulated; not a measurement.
{"film": "amorphous In–Ga–Zn oxide (In:Ga:Zn = 3:1:2)", "defect": "an added O₂ molecule", "series": "O₂ molecules in amorphous In–Ga–Zn oxide (In:Ga:Zn = 3:1:2), from site to site", "method": "Plane-wave PAW DFT in our DFT code, at the one k-point (¼, ¼, ¼) and at the film's own fixed lattice. r²SCAN found the structures, with the middle of a smooth cutoff at 330 eV in the searches and then at 540 eV. HSE06, DD-PBE0 and HISS are single points at those structures, at 510 eV. DD-PBE0 has 1/ε∞ = 0.26 of exact exchange, by the film's calculated ε∞, and HISS is a double range-separated hybrid. An even number of electrons was relaxed without spin, and then tested for a lower magnetic state in r²SCAN, but not in the hybrids. \"HSE06, relaxed\" is no single point, but has each structure converged again in HSE06. At each charge DFT relaxed starting structures about the site. Where a first round of those gave a form of the wanted sort, with an even number of electrons, a learned potential proposed more. The lowest form of that sort was taken, which needn't be the lowest in the cell. Where hops were searched, it then settled, step by step, into any lower minimum that it reaches with its charge kept, either over less than 0.2 eV or, if that minimum is no hop away, by a way no higher than its lowest hop. The film wasn't annealed about it. The two added O stay bonded: as a molecule at 0, a superoxide at −1 and a peroxide at −2. Unlike other even forms, the molecule was relaxed with spin, as a triplet, and has to keep at least 1.4 of its spin of 2 on its own atoms. Two separate added O may lie lower, and so may the charge −4, as two oxide ions. The first starts lay within about 3.5 Å of the chosen O, and were followed wherever they relaxed to. No dispersion correction was added, which would lower a molecule's energy in the film. Its turning and rattling are treated as harmonic vibrations, which is crude in a wide void. A formation energy has the Fermi level at the same method's conduction edge, counts O from ½O₂ at rest, and has Kumagai and Oba's correction for a charge's images. A level (q/q′) is the Fermi level at which those charges' lowest forms tie. Unless they say otherwise, levels are counted from the same method's conduction edge in the perfect cell, with its atoms at rest, so a positive one is in the band. The valence edge is that cell's highest filled level, and a level under it means that the holes would rather be in the band. Two charges' forms may lie at different places, and what is calculated from both then includes the energy of that move. The edges are from a 2×2×2 mesh through Γ. Electrons that spread over more than a quarter of the atoms are the band's, and give no value. Atoms' charges and spins, lengths and harmonic wavenumbers are r²SCAN's, the last with all but the defect's own atoms held. A free energy adds the ideal gases, those atoms' modes and an O₂'s spin states, less the chosen O's three modes for each O of the film that those atoms include or replace, and no other change in the film's vibrations or edges. To see whether the glass itself had relaxed, each of r²SCAN's forms was undone and relaxed, which can miss a gain. A form one hop away wasn't, and may include one. It's the end of a hop that was recorded, and others may end lower. In, Ga and Zn count as bonded to O, F or N within 2.65, 2.35 and 2.5 Å, and to Cl within 0.35 more. Two anions are bonded within 2.1 Å, or 2.3 with Cl. A metal's count of O leaves out an added O₂. Its bond to O is broken or made if it passes that length by 0.15 Å on both sides. Coordinates are in Å from the middle of the defect's anions, or from the O that has most of a lone hole, as are a form's distances to the chosen site and to other forms. The film's change leaves out any atom that is added or taken out, with its bonds.", "film's_making": "The film is modelled by 7 cubic, periodic and stoichiometric cells of 168 atoms, with no surface and no hydrogen of their own. A learned potential cooled each from a melt, at 10 K/ps from 1,900 to 700 K, at no pressure. 1 more of this film's cells was dropped for beginning to crystallise. r²SCAN relaxed the cells to zero pressure, though a cube keeps a shear stress of about 1 GPa, and aged them: it put a vacancy (neutral, and +2) or a proton at each O, or a hydride beside each metal atom, relaxed, undid that and relaxed again, and kept any form that was over 0.04 eV lower with no O–O or metal–metal bond. A wider search can still find lower ones. A sputtered or ALD film isn't made so, and its structure may differ.", "known_errors": "At 30 sites of ten such defects in three compositions, r²SCAN's search was repeated with up to twice the starts and other random shakes. Of their 55 forms, 51 kept their energy within 0.05 eV. The other four differed by 0.3 to 0.5 eV (20 to 35% of r²SCAN's mean gap), two each way, so a search can miss a lower form. In cells four times as large, relaxed again in r²SCAN at the lower cutoff and with no new search, 55 formation energies moved by 0.13 eV, and 39 levels by 0.12 (root mean squares; both about 9% of that gap). Those of charged added O, of two holes and of two trapped electrons moved by up to 0.5. At the same structures, 16 r²SCAN levels differed in VASP by 0.04 eV, and 47 formation energies by 0.08 (root mean squares; 3 and 6% of that gap). From each method's conduction edge, 27 two-electron levels of added O, and of N, F or Cl in an O's place, lay on average 0.60 eV higher in r²SCAN than in the RPA with G₀W₀'s edge, and 0.42 higher in HSE06 (20 and 14% of G₀W₀'s gap). DD-PBE0's and HISS's differed from the RPA's by 2 and 4% of it (root mean squares).", "lab_check": "No energy or level of this defect in an amorphous film was compared with a measurement, so those and their trends with composition are unchecked. We found no sound measured energy of a peroxide of In, Ga or Zn. In crystals, the enthalpies of making Li₂O₂, SrO₂ and BaO₂ from their metals' oxides and O₂ were compared with measured ones, at 298 K and with r²SCAN's harmonic modes. HSE06's were too high by 0.29 eV for each added O (a root mean square; 49% of their size), which misses our bar of 0.2 eV, DD-PBE0's by 49%, HISS's by 41% and r²SCAN's by 27%. HSE06's changes between metals were off by 17% of the measured changes, within our bar of 50%. HSE06's gap of amorphous InGaZnO₄ is 21% under measured ones, and DD-PBE0's and HISS's are 8 to 9% over.", "cell": {"atoms": "In36 Ga12 Zn24 O96", "side_Å": 13.01, "film's_density_g/cm³": 6.19}, "site": "cell 5, site 86, an O that was chosen beside its cell's widest void", "cell's_gap_eV": {"r²SCAN": 1.22, "HSE06": 2.31, "DD-PBE0": 3.1, "HISS": 3.22, "HSE06, relaxed": 2.38}, "calculated_static_permittivity_in_the_correction": 13.9, "charges": [{"charge": "0", "starting_structures": "28, of which 7 shared their charge with a band, or had another spin on the molecule", "it_is": "a triplet O₂ molecule", "bonds": ["O–O at 1.226 Å"], "its_anions": [{"atom": "O", "its_metals_(and_how_many_O_each_has)": "In at 2.64 Å (5 O)", "Bader_charge_e": -0.13, "spin": 0.81}, {"atom": "O", "its_metals_(and_how_many_O_each_has)": "In at 2.53 Å (5 O), In at 2.59 Å (6 O)", "Bader_charge_e": -0.16, "spin": 0.8}], "from_the_chosen_site_Å": 2.44, "film's_change": {"furthest_move": "O by 0.29 Å"}, "its_own_atoms'_wavenumbers_cm⁻¹": [1422, 266, 245, 236, 198, 152], "formation_energy_eV": {"r²SCAN": 1.48, "HSE06": 2.11, "DD-PBE0": 2.11, "HISS": 2.15, "HSE06, relaxed": 2.08}, "to_add_for_a_free_energy_eV": {"against": "0.2 bar of O₂", "100 °C": 0.68, "250 °C": 0.94}}, {"charge": "−1", "starting_structures": "14, of which 6 shared their charge with a band, or had another spin on the molecule", "it_is": "a superoxide ion", "bonds": ["O–O at 1.322 Å"], "its_anions": [{"atom": "O", "its_metals_(and_how_many_O_each_has)": "Zn at 2.12 Å (3 O), In at 2.21 Å (5 O)", "Bader_charge_e": -0.43, "spin": 0.38}, {"atom": "O", "its_metals_(and_how_many_O_each_has)": "In at 2.26 Å (5 O), In at 2.45 Å (5 O)", "Bader_charge_e": -0.41, "spin": 0.45}], "from_the_chosen_site_Å": 2.69, "film's_change": {"furthest_move": "O by 1.37 Å", "move_over_0.5_Å": "2 O and 2 Zn", "bonds_broken": "1 In–O and 2 Zn–O", "bonds_made": "2 In–O and 1 Zn–O"}, "its_own_atoms'_wavenumbers_cm⁻¹": [1158, 483, 392, 272, 243, 172], "highest_filled_Kohn–Sham_level,_where_it's_over_the_valence_edge_and_lies_at_the_defect,_from_the_conduction_edge_eV": {"r²SCAN": -1.02, "HSE06, relaxed": -2.11}, "formation_energy_eV": {"r²SCAN": 0.77, "HSE06": 1.03, "DD-PBE0": 0.66, "HISS": 0.39, "HSE06, relaxed": 0.98}, "of_which_the_images'_correction_in_r²SCAN_eV": 0.09, "to_add_for_a_free_energy_eV": {"against": "0.2 bar of O₂", "100 °C": 0.74}}, {"charge": "−2", "starting_structures": "40", "it_is": "a peroxide ion", "bonds": ["O–O at 1.489 Å"], "its_anions": [{"atom": "O", "its_metals_(and_how_many_O_each_has)": "In at 2.41 Å (5 O), In at 2.51 Å (5 O), In at 2.54 Å (5 O)", "Bader_charge_e": -0.71}, {"atom": "O", "its_metals_(and_how_many_O_each_has)": "Ga at 2.03 Å (4 O), Zn at 2.09 Å (3 O), In at 2.29 Å (5 O)", "Bader_charge_e": -0.74}], "from_the_chosen_site_Å": 2.71, "film's_change": {"furthest_move": "O by 1.82 Å", "move_over_0.5_Å": "10 O, 1 In, 1 Ga and 1 Zn", "bonds_broken": "3 In–O, 1 Ga–O and 3 Zn–O", "bonds_made": "7 In–O, 1 Ga–O and 3 Zn–O"}, "its_own_atoms'_wavenumbers_cm⁻¹": [840, 500, 386, 303, 247, 219], "formation_energy_eV": {"r²SCAN": -0.15, "HSE06": 0.09, "DD-PBE0": -0.62, "HISS": -0.83, "HSE06, relaxed": 0.0}, "of_which_the_images'_correction_in_r²SCAN_eV": 0.33, "to_add_for_a_free_energy_eV": {"against": "0.2 bar of O₂"}}], "between_the_charges'_forms_in_r²SCAN_Å": {"0 and −1": 4.3, "0 and −2": 4.6, "−1 and −2": 0.7}, "levels_from_the_conduction_edge_eV": {"(0/−2)": {"r²SCAN": -0.81, "HSE06": -1.01, "DD-PBE0": -1.36, "HISS": -1.49, "HSE06, relaxed": -1.04}, "(0/−1)": {"r²SCAN": -0.71, "HSE06": -1.08, "DD-PBE0": -1.45, "HISS": -1.75, "HSE06, relaxed": -1.11}, "(−1/−2)": {"r²SCAN": -0.92, "HSE06": -0.94, "DD-PBE0": -1.28, "HISS": -1.22, "HSE06, relaxed": -0.98}}, "correlation_energy_U,_the_second_electron's_level_less_the_first's_eV": {"r²SCAN": -0.21, "HSE06": 0.14, "DD-PBE0": 0.17, "HISS": 0.53, "HSE06, relaxed": 0.13}, "stablest_of_these_charges_at_the_conduction_edge,_before_any_hop": {"r²SCAN": "−2", "HSE06": "−2", "DD-PBE0": "−2", "HISS": "−2", "HSE06, relaxed": "−2"}, "those_methods_agree_on_it": true, "note_on_the_runs": "A run of rough relaxations has up to four, with the time of all and the steps of the longest.", "run_times": ["rough r²SCAN relaxations of a search, in our DFT code, 8 runs (168 to 170 atoms): 72 to 3,608 s each on 8 vCPUs (AMD EPYC, Intel Xeon).", "rough r²SCAN relaxations of a search, in our DFT code, 30 runs (168 to 170 atoms): 99 to 1,625 s each on 4 vCPUs (AMD EPYC, Intel Xeon).", "relaxations with a learned potential, and not DFT, 2 runs (170 atoms): 7 to 8 s each on one shared H100.", "r²SCAN relaxation and single point, in our DFT code (170 atoms): 297 s on 16 vCPUs (AMD EPYC).", "single points in HSE06, DD-PBE0, HISS, with the search for lower states, in our DFT code, 3 runs (170 atoms): 47 to 375 s each on one H100.", "HSE06 relaxation and single point, in our DFT code, 3 runs (170 atoms): 31 to 98 s each on one H100.", "r²SCAN force constants by finite differences, in our DFT code, 4 runs (168 to 170 atoms): 196 to 2,644 s each on 8 vCPUs (AMD EPYC, Intel Xeon).", "r²SCAN relaxation and single point, in our DFT code, 5 runs (168 to 170 atoms): 180 to 839 s each on 8 vCPUs (AMD EPYC, Intel Xeon).", "the molecule O₂ in each method, in our DFT code (2 atoms): 46 s on one H200.", "single points in HSE06, DD-PBE0, HISS, with the search for lower states, in our DFT code (168 atoms): 47 s on one H200.", "HSE06 relaxation and single point, in our DFT code (168 atoms): 25 s on one H200.", "single points in r²SCAN, HSE06, DD-PBE0, HISS, with the search for lower states, in our DFT code (168 atoms): 123 s on one H200.", "single points in HSE06, with the search for lower states, in our DFT code (168 atoms): 37 s on one H200."]}